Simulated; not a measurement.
{"formula": "Ba4MnTaO8", "space_group": "Cmmm", "property": "phonon spectrum", "method": {"name": "harmonic phonons by finite displacements in r²SCAN+U", "program": "Our DFT code for the forces and phonopy 4.13 for the interpolation, with our own scripts for the force constants and sums", "known_error": "In our tests of r²SCAN, 11 of 136 crystals with a measured structure had an imaginary mode, and in 7 crystals whose lowest mode was at 20i to 73i cm⁻¹, VASP's lay within 9 cm⁻¹ of it."}, "notes": ["The force constants are from frozen waves at 8 distinct wavevectors, on a superlattice that is at least 11 Å across.", "Its magnetic state has less symmetry than its space group, as has any distortion that comes with it, which can split modes, and where it makes two kinds of one named point, the softer is listed.", "The LO–TO splitting is from Born charges and ε∞ found by perturbation theory in our DFT code with PBEsol+U, on the crystal as relaxed in PBEsol+U, with a U of 3.9 eV on Mn, so the longitudinal modes and the highest frequency are less sure than the rest.", "The zone's boundary is listed only where a wave doubles the cell.", "The dispersion's lines are in the reciprocal axes of the conventional cell, and run from Γ up to the wave that doubles the primitive cell. A point with * is interpolated, which is least sure for the lowest branches, and can make a real mode imaginary. At ζ = 0 the longitudinal modes have their shift for that direction. The moments make some equivalent directions unlike. Each line is only one of those, and its indices don't say which.", "A negative frequency is an imaginary one.", "Wavevectors q are in the reciprocal axes of the conventional cell. After ≡ comes the shortest equivalent one.", "The values leave out spin–orbit coupling.", "The remaining notes are on the crystal's structure and ground state.", "In our tests on oxides, the gap in r²SCAN with a U missed measured ones by 0.5 eV on average, and was about as often too wide as too narrow.", "r²SCAN+U can choose the wrong magnetic order, or give one to a crystal that really has none."], "caution": "Some of these results are doubtful; see the notes after them.", "structure": {"cell": {"a": 5.821, "b": 13.144, "c": 5.808}, "sites": [["Ba", "4i", 0, 0.3541, 0], ["Ba", "4j", 0, 0.1431, 0.5], ["Mn", "2a", 0, 0, 0], ["Ta", "2c", 0.5, 0, 0.5], ["O", "4i", 0, 0.1477, 0], ["O", "4j", 0, 0.3464, 0.5], ["O", "8o", 0.2592, 0, 0.2582]], "relaxed_in": "r²SCAN+U (U = 1.7 eV on Mn)", "starting_structure": "a calculated one, made by putting other elements into a structure from the Materials Project or the Crystallography Open Database and relaxing it with the learned potential PET-OMat"}, "values": {"has_imaginary_modes": true, "most_imaginary_frequency_cm-1": -73, "most_imaginary_at": "q = (0, 0, 1/2)", "highest_frequency_cm-1": 765, "optical_frequencies_at_gamma_cm-1": [84, 88, 89, 104, 105, 106, 109, 128, 134, 134, 142, 156, 156, 175, 180, 186, 198, 212, 233, 234, 249, 250, 263, 265, 300, 332, 339, 373, 389, 390, 425, 432, 465, 468, 472, 532, 533, 557, 765], "frequencies_at_zone_boundary_cm-1": {"q = (0, 0, 1/2)": [-73, 64, 69, 79, 84, 89, 95, 97, 113, 113, 115, 119, 138, 157, 160, 172, 179, 191, 197, 208, 223, 230, 235, 245, 255, 276, 314, 337, 345, 352, 375, 380, 407, 413, 438, 444, 470, 473, 535, 580, 659, 751], "q = (1/2, 1/2, 0)": [-65, 65, 76, 78, 89, 91, 96, 102, 109, 111, 120, 121, 134, 152, 160, 174, 176, 183, 190, 200, 222, 231, 239, 245, 259, 272, 317, 336, 339, 360, 377, 380, 406, 409, 416, 454, 485, 494, 532, 579, 657, 752], "q = (1, 0, 1/2) ≡ (0, 1, 1/2)": [-61, 72, 75, 81, 89, 94, 103, 105, 108, 114, 122, 124, 132, 150, 162, 165, 170, 175, 180, 200, 227, 230, 242, 250, 265, 273, 318, 336, 336, 372, 375, 379, 403, 409, 413, 453, 494, 497, 535, 580, 653, 753], "q = (1, 0, 0) ≡ (0, 1, 0)": [47, 47, 75, 78, 86, 98, 102, 104, 109, 111, 128, 131, 134, 141, 145, 152, 175, 180, 188, 196, 231, 242, 242, 244, 244, 263, 265, 298, 334, 338, 389, 390, 394, 425, 460, 465, 472, 532, 533, 565, 599, 765], "q = (1/2, 1/2, 1/2)": [72, 73, 77, 88, 94, 94, 96, 105, 106, 107, 134, 137, 138, 148, 168, 168, 172, 194, 215, 217, 250, 252, 264, 271, 272, 290, 292, 320, 340, 367, 396, 404, 420, 423, 464, 466, 484, 505, 530, 531, 674, 726]}, "dispersion_cm-1": {"(ζ, 0, 0)": {"ζ = 0": [0, 0, 0, 84, 88, 89, 104, 105, 106, 109, 128, 134, 142, 153, 156, 157, 175, 180, 188, 198, 212, 234, 238, 249, 250, 265, 300, 332, 339, 373, 389, 390, 418, 425, 432, 465, 468, 472, 532, 557, 610, 765], "ζ = 1/2*": [-66, 65, 77, 82, 89, 90, 91, 104, 109, 111, 123, 124, 125, 155, 161, 175, 176, 177, 197, 201, 220, 230, 240, 245, 258, 273, 317, 336, 339, 377, 380, 381, 383, 413, 416, 459, 475, 494, 534, 579, 658, 752], "ζ = 1": [47, 47, 75, 78, 86, 98, 102, 104, 109, 111, 128, 131, 134, 141, 145, 152, 175, 180, 188, 196, 231, 242, 242, 244, 244, 263, 265, 298, 334, 338, 389, 390, 394, 425, 460, 465, 472, 532, 533, 565, 599, 765]}, "(0, ζ, 0)": {"ζ = 0": [0, 0, 0, 84, 88, 89, 104, 105, 106, 109, 128, 134, 134, 142, 157, 171, 175, 180, 186, 198, 233, 234, 239, 249, 250, 263, 265, 300, 332, 339, 389, 390, 403, 425, 464, 465, 468, 532, 533, 557, 600, 765], "ζ = 1/2*": [30, 30, 64, 81, 85, 93, 94, 106, 108, 110, 124, 132, 133, 149, 159, 160, 167, 175, 194, 196, 235, 236, 237, 247, 248, 264, 264, 299, 335, 336, 389, 390, 393, 431, 460, 465, 471, 532, 533, 560, 600, 765], "ζ = 1": [47, 47, 75, 78, 86, 98, 102, 104, 109, 111, 128, 131, 134, 141, 145, 152, 175, 180, 188, 196, 231, 242, 242, 244, 244, 263, 265, 298, 334, 338, 389, 390, 394, 425, 460, 465, 472, 532, 533, 565, 599, 765]}, "(0, 0, ζ)": {"ζ = 0": [0, 0, 0, 84, 88, 89, 104, 105, 106, 109, 128, 134, 142, 154, 156, 157, 175, 180, 186, 199, 212, 233, 241, 249, 250, 263, 300, 332, 339, 373, 389, 390, 418, 425, 432, 465, 468, 472, 533, 557, 609, 765], "ζ = 1/4*": [-29, 37, 73, 79, 84, 93, 96, 97, 102, 111, 129, 134, 136, 154, 157, 173, 175, 181, 197, 205, 217, 224, 235, 253, 259, 259, 321, 324, 342, 357, 386, 406, 408, 411, 434, 436, 469, 473, 544, 566, 635, 759], "ζ = 1/2": [-73, 64, 69, 79, 84, 89, 95, 97, 113, 113, 115, 119, 138, 157, 160, 172, 179, 191, 197, 208, 223, 230, 235, 245, 255, 276, 314, 337, 345, 352, 375, 380, 407, 413, 438, 444, 470, 473, 535, 580, 659, 751]}}, "density_of_states": {"bin_width_cm-1": 40, "percent_of_modes": [1, 6, 16, 12, 8, 8, 10, 3, 6, 5, 7, 5, 2, 4, 1, 1, 2, 0, 2, 0], "percent_imaginary": 0.5}, "mean_frequency_cm-1": null, "zero_point_energy_meV_per_atom": null, "vibrational_entropy_J_per_K_mol_atoms": null, "isochoric_heat_capacity_J_per_K_mol_atoms": null}, "ground_state": {"method": "r²SCAN+U", "program": "our DFT code", "energy_above_hull_meV_per_atom": 0, "magnetic_order": "antiferromagnetic"}, "notes_on_the_results": {"notes": ["There are imaginary modes at 4 of the 8 wavevectors that were calculated. The lowest calculated mode is 73i cm⁻¹ at q = (0, 0, 1/2). It has 51% of its kinetic energy on O, 30% on Ta and 18% on Ba, and moves the atoms mostly along a. O moves furthest. So the crystal would distort at 0 K, unless zero-point motion prevents it. Heat can make such a structure stable, which harmonic phonons can't show.", "The optical frequencies at Γ are without the shift of the longitudinal modes, which takes none above the highest.", "The sums over the modes don't count as values, since they need every mode to be real. With every imaginary mode, which is 0.5% of all, taken as a real one of the same size, the sums over the zone give a mean frequency of 269 cm⁻¹, a zero-point energy of 50.0 meV per atom, and at 298 K an entropy of 26.2 and a heat capacity of 21.1 J/(K·mol of atoms). The lowest gap in the spectrum runs from 580 to 599 cm⁻¹.", "The forces are those of its calculated antiferromagnetic order at 0 K."]}, "run_times": {"this_property": ["Our DFT code, r²SCAN+U single point, 119 runs (spin-polarised): from 29 s (28 atoms, 64 k-points) to 2.4 min (56 atoms, 32 k-points) on 16 vCPUs (AMD EPYC), summing to 2.8 h.", "Our DFT code, PBEsol+U single point, 2 runs (28 atoms, 24 k-points, spin-polarised): 27 to 30 s each on 4 vCPUs (AMD EPYC).", "Our DFT code, PBEsol+U single point (28 atoms, 96 k-points, spin-polarised): 23 s on 16 vCPUs (AMD EPYC).", "Our DFT code, PBEsol+U search for the lowest filling of the orbitals (28 atoms, 9 k-points, spin-polarised, light settings): 12 s on 4 vCPUs (AMD EPYC).", "Our DFT code, PBEsol+U relaxation (28 atoms, 24 k-points, spin-polarised, 5 steps): 21 s on 16 vCPUs (AMD EPYC).", "Our DFT code, PBEsol+U single point with band energies, 2 runs (28 atoms, 96 k-points, spin-polarised): 24 s (bands at 10 k-points) and 28 s (bands at 67 k-points) on 16 vCPUs (AMD EPYC).", "Our DFT code, PBEsol+U DFPT permittivity and Born charges with their ground state (28 atoms, 60 k-points, further k-points of its own for the field's response, spin-polarised): 2.5 min on 16 vCPUs (AMD EPYC).", "phonopy, phonon spectrum and thermal properties from given force constants (14 atoms): 4 s on 4 vCPUs (AMD EPYC).", "phonopy, phonon density of states from given force constants (14 atoms): 2 s on 4 vCPUs (AMD EPYC).", "phonopy, phonon dispersion from given force constants (14 atoms): 2 s on 4 vCPUs (AMD EPYC).", "Together these used 46 vCPU-hours."]}}